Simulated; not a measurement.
{"formula": "GeN2", "space_group": "Pa-3", "property": "point defect", "of": {"defect": "C on N's site"}, "method": {"name": "HSE06 supercell at one k-point, with the atoms held where r²SCAN left them after a search in PBEsol, and corrected for its size", "program": "VASP 6.6.1, with our DFT code for the band gap and the permittivities, and pydefect 0.10.1 for the correction"}, "notes": ["Each charge's spin was chosen at a k-point that splits degenerate levels, and in PBEsol unless another came close there, so a higher one may be the true one. Only the nearest neighbours are listed, so longer bonds may be left out.", "The remaining notes are on the crystal's structure and ground state.", "The gap in r²SCAN is typically 20 to 30% too narrow, by our tests."], "caution": "Some of these results are doubtful; see the notes after them.", "structure": {"cell": {"a": 4.678}, "sites": [["Ge", "4a", 0, 0, 0], ["N", "8c", 0.4103, 0.4103, 0.4103]], "relaxed_in": "r²SCAN", "starting_structure": "a calculated one from the Open Quantum Materials Database"}, "values": {"host_band_gap_eV": 3.86, "stable_charges": [0, -1], "further_charges_may_be_stable": true, "transition_levels": [{"charges": "0/-1", "above_valence_band_eV": null, "below_conduction_band_eV": null}]}, "ground_state": {"method": "r²SCAN", "program": "our DFT code", "energy_above_hull_meV_per_atom": 325, "magnetic_order": "none"}, "notes_on_the_results": {"notes": ["Charges from +3 to −1 were calculated, in a supercell of 108 atoms whose images lie 10.5 Å apart. There, at one mean-value k-point, away from Γ, VASP relaxed 14 defect structures with PBEsol, and then, with r²SCAN, the best at each charge that the defect held. A relaxation stops, often at its first step in the second functional, once it is predicted to gain under 4 meV more in the first or 8 meV in the second, and that gain is counted. One that runs out of steps may have up to 50 meV left. The size correction (after Kumagai and Oba) uses a static permittivity of 14.8.", "VASP then ran HSE06 on three of the defect's structures and on the perfect cell, with the atoms held. Those are the states that were stable in r²SCAN or might become so, and the hybrid hasn't tested any other charge. The valence-band top is the perfect cell's highest level, moved by r²SCAN's step from its k-point to the true top, and the gap of 3.9 eV is HSE06's by our DFT code.", "A carrier is widely spread in the hybrid. In so small a cell its exchange with itself and the size correction then make its level too deep, so that isn't settled. In our tests such acceptors came out 0.15 to 0.35 eV deeper than measured.", "A charge of +1 isn't counted, since its last carriers are probably the band's own, which only so small a cell holds near the defect.", "As the Fermi level rises through the gap, the defect's charge seems to go from +1 to 0, then −1. (+1/0) isn't settled, and came out 0.07 eV above the valence-band top and 3.79 eV below the conduction-band bottom. (0/−1) isn't settled, and came out 0.29 eV above the valence-band top and 3.57 eV below the conduction-band bottom.", "Counting from the valence-band top, the study from r²SCAN's energies, in the same gap, has (0/−1) not settled.", "At a charge of −1, it has 1 N at 1.47 Å, where N had 1 N at 1.45 Å. At a charge of 0, with one unpaired electron, it has 1 N at 1.44 Å, where N had 1 N at 1.45 Å. At a charge of +1, with two unpaired electrons, it has 1 N at 1.42 Å, where N had 1 N at 1.45 Å.", "At a charge of +1, HSE06 leaves a force of 1.3 eV/Å, net of any in the perfect cell, on an atom, so that state might gain up to some tenths of an eV by relaxing. At a charge of +1 a carrier has a wide orbital, which in so small a cell gains up to 0.14 eV too much by exchange with itself, so it may be bound that much less. At a charge of 0 the structure wasn't relaxed in the hybrid, and may spread the hole too far in so polar a crystal, so its level may be deeper.", "HSE06 often makes so wide a gap too narrow, by a few tenths of an eV or, in the widest, by over 2 eV, so levels may lie further from one edge or both than is given, and one just inside the true gap may be missed."], "on_the_method": {"known_error": "Only two deep acceptors' levels were checked, which were 0.06 and 0.13 eV deeper than measured."}}, "run_times": {"this_property": ["Our DFT code, r²SCAN single point (12 atoms, 5×5×5 k-mesh): 8 s on 4 vCPUs (Intel Xeon).", "Our DFT code, HSE06 single point with band energies, 2 runs (12 atoms, 5×5×5 k-mesh): 10 s (bands at 1 k-point) and 20 s (bands at 2 k-points) on 16 vCPUs (Intel Xeon).", "Our DFT code, r²SCAN single point with band energies (12 atoms, 250 k-points, bands at 4 k-points): 6 s on 4 vCPUs (Intel Xeon 6975P-C).", "Our DFT code, r²SCAN DFPT Γ-point phonons, permittivity and Born charges with their ground state (12 atoms, 5×5×5 k-mesh, further k-points of its own for the field's response): 16 s on 16 vCPUs (AMD EPYC).", "pydefect, finite-size charge corrections, 18 runs: 2 to 3 s each on 4 vCPUs, summing to 39 s.", "Its runs, timed or not, include those on the perfect crystal, and the semilocal search for the defect's structures."]}}